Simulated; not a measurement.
{"formula": "BaAg2SiTe2Se2", "space_group": "C2", "property": "Bader charges", "method": {"name": "r²SCAN+rVV10, with Bader's analysis of the density", "program": "our DFT code", "known_error": "In our tests on over 100 crystals, our DFT code's and VASP's mean charges of an element differed by 0.01 e in the median, and by about 0.3 e at most, in perchlorates, where our DFT code's match a calculation with all the electrons."}, "notes": ["Sites are numbered by element in the order of the structure's list, and are given only where an element's atoms differ by 0.05 e or more.", "A Bader charge is not an oxidation state: in a salt it's usually smaller, and in an alloy it also counts how the atoms share the space.", "Our own script averages the atoms' charges, and gives any maximum of the density on a bond between two like atoms of a non-metal or metalloid to those atoms.", "The values leave out spin–orbit coupling.", "The remaining notes are on the crystal's structure and ground state.", "r²SCAN+rVV10 puts Cu's and Ag's filled d levels too high, so such a compound's gap is typically 0.6 to 1.1 eV too narrow, and can close."], "structure": {"cell": {"a": 10.027, "b": 8.425, "c": 7.299, "beta": 132.49}, "sites": [["Ag", "2a", 0, 0, 0], ["Ag", "2a", 0, 0.3561, 0], ["Ba", "2b", 0, 0.6536, 0.5], ["Si", "2b", 0, 0.1374, 0.5], ["Te", "4c", 0.2028, 0.3061, 0.8869], ["Se", "4c", 0.1829, -0.0114, 0.4885]], "relaxed_in": "r²SCAN+rVV10", "starting_structure": "a calculated one from the Open Quantum Materials Database"}, "values": {"mean_charges_e": {"Ag": 0.21, "Ba": 1.46, "Si": 1.62, "Te": -0.65, "Se": -1.1}, "charges_of_unlike_sites_e": {"Ag1": 0.26, "Ag2": 0.16}, "mean_basin_volumes_Å3": {"Ag": 22.7, "Ba": 27.7, "Si": 11.5, "Te": 38.2, "Se": 33.1}}, "ground_state": {"method": "r²SCAN+rVV10", "program": "our DFT code", "energy_above_hull_meV_per_atom": 39, "magnetic_order": "none"}, "run_times": {"this_property": ["Our DFT code, r²SCAN+rVV10 single point with Bader charges (8 atoms, 180 k-points): 52 s on 4 vCPUs (AMD EPYC)."]}}